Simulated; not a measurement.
{"formula": "KI", "space_group": "Pm-3m", "property": "refractive index and optical absorption", "method": {"name": "r²SCAN with spin–orbit coupling, by independent particles, with the shift that would give HSE06's gap without the coupling, and without excitons, local fields or phonons", "program": "dft", "known_error": "In our tests it missed 15 measured gaps of compounds of Tl, Pb or Bi by 0.4 eV on average, mostly too low, and eight refractive indices were 4% too high."}, "notes": ["Each transition is smeared by 0.1 eV, which limits how well an onset is placed.", "The onsets rest on HSE06's gap, which is too narrow in such halides, and leave out excitons, which lower a real edge and so take back part of that error. In our tests on five, that gap lay from 1.5 eV under the measured edge of absorption to 0.3 above it.", "The remaining notes are on the crystal's structure and ground state.", "A real form can lie above another if it is made at high pressure or temperature. DFT can also misrank two forms, as r²SCAN puts rutile above anatase, and hcp Co above bcc.", "The gap of a halide in r²SCAN+rVV10 is typically 25 to 35% too narrow, by our tests."], "values": {"refractive_index_at_long_wavelengths": 1.82, "electronic_permittivity": 3.32, "refractive_index_at_589_nm": 1.87, "abbe_number": 26, "onset_of_direct_absorption_at_1_per_μm_eV": 4.67, "onset_above_band_gap_eV": 0.31, "onset_of_direct_absorption_at_10_per_μm_eV": 5.5, "direct_absorption_at_589_nm_per_μm": 0, "efficiency_of_an_ideal_solar_cell_0.5_μm_thick_by_direct_absorption_percent": 0.0}, "measured": ["Measured on KI (Fm-3m): electronic permittivity 2.62 (square of refractive index).", "Measured on KI (NaCl type, Fm-3m): electronic permittivity 2.69.", "Measured on KI (rock-salt, Fm-3m): electronic permittivity 2.69 (square of optical refractive index).", "Measured on KI (Fm-3m): refractive index 1.6706 (at 589.3 nm, immersion).", "Measured on KI (Fm-3m): refractive index 1.6731 (at 546 nm, 293 K).", "Measured on KI (Fm-3m): refractive index 1.6581 (at 656 nm, 298 K)."], "structure": {"cell": {"a": 4.238}, "sites": [["K", "1a", 0, 0, 0], ["I", "1b", 0.5, 0.5, 0.5]], "relaxed_in": "r²SCAN+rVV10", "starting_structure": "a calculated one from the Materials Project"}, "ground_state": {"method": "r²SCAN+rVV10", "program": "dft", "energy_above_hull_meV_per_atom": 41, "magnetic_order": "none"}, "notes_on_the_results": {"notes": ["Every transition is moved up by 0.42 eV, which without the coupling would make the least direct gap 4.83 eV, as in HSE06. The coupling narrows r²SCAN's least direct gap by 0.18 eV, to 4.23 eV, which the shift makes 4.64 eV. It narrows r²SCAN's band gap by 0.06 eV, and the same change turns the 4.41 eV in HSE06 into 4.36 eV.", "Up to 12 eV, the mean ε₂, smoothed by 0.1 eV, has peaks of 8.1 at 7.0 eV and 6.7 at 8.0 eV.", "Without the coupling, by the same functional and shift, absorption would reach 1 per μm at 4.96 eV, which is 0.55 eV above its band gap of 4.41 eV; the index at 589 nm would be 1.86; the Abbe number would be 26.7; a film's efficiency would be 0.0%.", "The remaining notes are on the crystal's structure and ground state.", "The crystal lies 41 meV per atom above another structure of this formula, a measured one (COD 9008654) in space group Fm-3m."]}, "run_times": {"this_property": ["r²SCAN single point, 2 runs (2 atoms): 5 s (108 k-points) and 6 s (500 k-points) on 4 vCPUs (AMD EPYC).", "r²SCAN single point with band energies, 3 runs (2 atoms, 108 k-points): from 6 s (bands at 18 k-points) to 7 s (bands at 48 k-points) on 4 vCPUs (AMD EPYC), summing to 19 s.", "HSE06 single point with band energies (2 atoms, 5×5×5 k-mesh, bands at 2 k-points): 5 s on 16 vCPUs (AMD EPYC).", "r²SCAN+SOC single point with band energies (2 atoms, 108 k-points, with a search for the band edges over many further k-points): 8 s on 4 vCPUs (AMD EPYC).", "r²SCAN+SOC single point with independent-particle optics (2 atoms, 256 k-points, 55,296-point k-mesh for the optics, 28 empty bands): 3.0 min on 16 vCPUs (AMD EPYC).", "r²SCAN single point with independent-particle optics, 2 runs (2 atoms, 256 k-points, 14 empty bands): 8 s (k·p interpolation between the k-points) and 78 s (55,296-point k-mesh for the optics) on 4 vCPUs (AMD EPYC).", "Together these used 58 vCPU-minutes."]}}